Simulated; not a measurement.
{"material": "amorphous La₆₈Zr₃₂ oxide", "family": "amorphous high-κ oxides", "design": {"base": "La", "second": "Zr", "second_percent": 32, "third": null, "third_percent": 0, "fourth": null, "fourth_percent": 0, "nitrogen": 0}, "nominal_atomic_percent": {"La": 25.56, "O": 62.41, "Zr": 12.03}, "method": "One cell of this glass, which learned potentials quenched from the melt and DFT then relaxed. One cell's values scatter about the glass's. Springs kept the hot anions from pairing. So fast a quench leaves more disorder than a real glass has, and the composition may really crystallise or unmix. VASP then calculated the cells in r²SCAN+rVV10 at one k-point, without spin. A cell counts as relaxed if no force is over 0.15 eV/Å. A learned potential proposes how the ions follow a strain or a field, and directions in which it slides are pinned. That can leave one cell's modulus a fifth too high. The moduli are Voigt's averages, an upper bound. Neighbours are counted within 1.32 times the cation's usual distance to its three nearest anions, and their means are over the cations. The mean bond length averages each kind of bond's median. The formation energy is from the elements' crystals and molecules, whose runs had their own cutoff and k-meshes, with no correction. The electrons' responses are plain r²SCAN's. The spectrum is of independent electrons on a finer mesh, with the empty bands raised by HSE06's shift. Tauc's line is fitted where α is 30,000 to 200,000 per cm, and no gap is given where it ends well below the cells' lowest transitions. The index is at 633 nm, from ε∞ in a finite field, with that spectrum's dispersion.", "check_against_measurements": {"summary": "Against measurements on dense films and bulk glasses of oxides and oxynitrides, this method's mean error, and its root-mean-square error in a change, were: density 1% low and 5% (45 cases); Young's modulus 18% low and 21% (29 cases); index 1% high and 3% (34 cases); dielectric constant κ 3% low and 37% (76 cases); Tauc gap 13% low and 23% (31 cases, and 1 with no value). Over amorphous materials of all sorts, they were 1% high and 2% for 50 bond lengths, and 1% high and 13% for 53 coordination numbers. No formation energy or thermal conductivity was compared.", "properties": {"density": {"bar": "met", "least_change_taken_as_resolved": "12%"}, "Young's modulus": {"bar": "missed, with an error in a change of 21% (23% among films), against a bar of 11% and 64% for predicting no change", "least_change_taken_as_resolved": "26%"}, "refractive index": {"bar": "missed, with an error in a change of 4.1% among films, against a bar of 3.5% and 19% for predicting no change", "least_change_taken_as_resolved": "7%"}, "dielectric constant κ": {"bar": "missed, with an error in a change of 37% (45% among films), against a bar of 15% and 90% for predicting no change", "least_change_taken_as_resolved": "57%"}, "Tauc gap": {"bar": "missed, with an error in a change of 23%, against a bar of 9% and 39% for predicting no change", "least_change_taken_as_resolved": "26%"}, "mean bond length": {"bar": "missed, with an error in a change of 2.7% among films, against a bar of 2% and 22% for predicting no change", "least_change_taken_as_resolved": "4%"}, "mean coordination number": {"bar": "missed, with an error in a change of 13% (15% among films), against a bar of 10% and 69% for predicting no change", "least_change_taken_as_resolved": "17%"}}}, "known_limit": "In the comparison with measurements, five of nine films with much La or Zr had a calculated κ of 1.6 to 1.8 times the measured one, though two of LaLuO₃ had a third too little. So a rise in κ that comes from adding either may not be real.", "atoms_in_the_cell": {"La": 26, "O": 63, "Zr": 12}, "density_g_per_cm3": 5.997, "youngs_modulus_gpa": 94.409, "mean_coordination": 6.395, "mean_bond_length_angstrom": 2.36, "formation_energy_ev_per_atom": -3.718, "static_dielectric_constant": 24.526, "refractive_index": 2.094, "tauc_gap_ev": 5.201, "bulk_modulus_gpa": 85.012, "shear_modulus_gpa": 35.899, "electronic_dielectric_constant": 4.245, "hse06_gap_between_levels_at_gamma_ev": 4.927, "failures": [], "structure_from_the_learned_potential": {"cubic_cell_side_angstrom": 11.681, "positions_angstrom": {"La": [[7.711, 3.062, 6.995], [0.841, 6.67, 0.526], [7.377, 10.122, 1.358], [5.225, 7.853, 10.248], [5.942, 4.467, 4.21], [0.452, 1.406, 3.437], [10.745, 11.242, 0.308], [3.794, 1.431, 5.262], [4.875, 7.019, 2.347], [10.116, 11.469, 6.656], [6.335, 4.208, 0.396], [1.285, 9.197, 9.625], [10.453, 9.008, 3.254], [1.907, 2.211, 11.561], [9.145, 5.524, 9.301], [7.422, 1.099, 10.536], [9.513, 5.164, 4.09], [11.136, 7.57, 6.613], [0.761, 3.736, 6.635], [4.992, 1.284, 1.775], [10.266, 3.465, 0.873], [2.682, 9.87, 1.578], [8.373, 1.406, 3.612], [8.774, 9.307, 9.205], [4.201, 9.164, 7.19], [4.364, 3.121, 8.811]], "O": [[5.177, 11.166, 6.022], [11.623, 3.407, 10.521], [7.061, 5.977, 5.886], [10.336, 3.104, 3.088], [5.842, 11.46, 11.635], [7.455, 5.494, 2.494], [6.181, 6.762, 0.394], [3.116, 1.316, 9.654], [11.151, 9.72, 5.449], [8.711, 7.452, 10.749], [8.592, 0.166, 8.594], [3.676, 11.45, 3.519], [9.472, 3.272, 8.515], [2.864, 10.68, 8.614], [8.628, 10.65, 11.169], [8.035, 9.856, 6.871], [10.348, 6.088, 1.606], [2.787, 2.138, 7.192], [9.322, 7.649, 4.916], [2.817, 2.265, 2.126], [9.483, 10.99, 2.267], [1.332, 4.488, 1.378], [4.581, 4.496, 1.985], [0.517, 0.507, 9.942], [3.302, 7.997, 9.033], [2.858, 7.399, 1.366], [1.834, 3.216, 4.495], [4.484, 5.635, 9.231], [7.985, 3.496, 4.718], [1.421, 5.998, 6.69], [0.562, 9.158, 0.28], [3.934, 6.695, 6.74], [10.941, 9.507, 8.444], [9.042, 7.344, 7.731], [0.132, 1.456, 1.169], [2.174, 4.221, 8.682], [5.709, 10.465, 8.951], [1.786, 11.61, 6.055], [10.591, 5.051, 6.083], [1.796, 8.652, 6.687], [3.704, 9.51, 11.074], [5.212, 2.549, 11.003], [5.328, 2.35, 3.894], [8.513, 8.281, 2.076], [9.632, 1.58, 11.091], [7.071, 4.824, 8.678], [8.566, 4.776, 11.476], [10.401, 0.85, 4.717], [6.225, 1.591, 8.266], [5.08, 9.302, 2.198], [3.347, 8.876, 4.597], [0.994, 6.805, 9.78], [3.15, 0.205, 0.406], [3.444, 5.734, 3.997], [5.327, 3.939, 6.593], [11.649, 1.586, 7.594], [0.854, 10.49, 3.145], [0.773, 7.637, 4.311], [7.873, 0.891, 5.99], [6.226, 7.781, 7.956], [6.141, 8.597, 4.968], [7.333, 2.217, 1.348], [6.575, 11.406, 3.188]], "Zr": [[5.728, 5.822, 7.464], [2.484, 7.015, 5.207], [10.726, 2.029, 9.466], [2.68, 4.121, 2.772], [4.197, 11.293, 10.368], [6.793, 11.508, 7.369], [7.712, 7.935, 6.115], [5.22, 10.194, 4.062], [8.457, 6.632, 0.955], [1.472, 9.937, 5.034], [1.811, 0.684, 8.153], [2.521, 6.149, 8.484]]}}, "structure_relaxed_by_dft": {"cubic_cell_side_angstrom": 11.652, "positions_angstrom": {"La": [[7.902, 2.953, 7.097], [0.789, 6.631, 0.477], [7.344, 10.115, 1.358], [5.188, 7.849, 10.255], [5.935, 4.423, 4.279], [0.368, 1.384, 3.413], [10.719, 11.222, 0.238], [3.602, 1.475, 5.109], [4.811, 6.948, 2.313], [10.078, 11.404, 6.641], [6.301, 4.218, 0.355], [1.276, 9.137, 9.563], [10.422, 8.986, 3.234], [1.835, 2.253, 11.456], [9.331, 5.51, 9.337], [7.394, 1.105, 10.539], [9.474, 5.176, 4.042], [11.138, 7.529, 6.584], [0.614, 3.723, 6.666], [4.946, 1.32, 1.723], [10.212, 3.415, 0.848], [2.643, 9.844, 1.521], [8.279, 1.428, 3.62], [8.741, 9.185, 9.241], [4.198, 9.072, 7.178], [4.379, 3.062, 8.754]], "O": [[4.993, 11.231, 6.023], [11.482, 3.424, 10.53], [6.974, 6.089, 5.834], [10.263, 3.066, 3.095], [5.795, 11.412, 11.625], [7.414, 5.434, 2.484], [6.218, 6.785, 0.394], [3.108, 1.291, 9.596], [11.169, 9.667, 5.427], [8.842, 7.446, 10.794], [8.957, 0.908, 8.538], [3.551, 11.328, 3.514], [9.959, 3.557, 8.184], [2.849, 10.622, 8.574], [8.554, 10.662, 11.051], [8.026, 9.935, 7.058], [10.321, 6.162, 1.688], [2.787, 2.138, 7.132], [9.267, 7.709, 4.936], [2.762, 2.225, 2.184], [9.45, 10.949, 2.19], [1.312, 4.469, 1.327], [4.541, 4.42, 1.942], [0.504, 0.58, 9.9], [3.27, 7.907, 9.05], [2.84, 7.338, 1.291], [1.74, 3.23, 4.486], [4.553, 5.56, 9.257], [7.99, 3.497, 4.813], [1.453, 5.933, 6.732], [0.549, 9.121, 0.258], [3.978, 6.599, 6.771], [10.882, 9.544, 8.461], [9.051, 7.303, 7.744], [0.12, 1.424, 1.15], [2.181, 4.137, 8.809], [5.697, 10.437, 8.928], [1.76, 11.552, 6.008], [10.659, 5.192, 5.919], [1.822, 8.598, 6.685], [3.655, 9.488, 11.024], [5.178, 2.512, 10.969], [5.332, 2.303, 3.894], [8.421, 8.263, 2.123], [9.582, 1.61, 11.087], [7.243, 4.744, 8.66], [8.548, 4.789, 11.455], [10.289, 0.77, 4.673], [6.253, 1.524, 8.28], [5.078, 9.225, 2.229], [3.391, 8.775, 4.615], [0.903, 6.745, 9.671], [3.1, 0.211, 0.372], [3.47, 5.662, 4.001], [5.436, 3.918, 6.639], [11.646, 1.499, 7.504], [0.829, 10.416, 3.11], [0.829, 7.592, 4.307], [7.778, 0.826, 5.951], [6.277, 7.736, 8.045], [6.114, 8.818, 5.231], [7.281, 2.221, 1.299], [6.504, 11.384, 3.16]], "Zr": [[5.816, 5.755, 7.532], [2.506, 6.932, 5.239], [10.618, 1.976, 9.334], [2.628, 4.101, 2.754], [4.167, 11.27, 10.327], [6.592, 11.479, 7.23], [7.7, 7.959, 6.183], [5.151, 10.177, 4.044], [8.426, 6.624, 0.986], [1.504, 9.869, 4.98], [1.818, 0.669, 8.077], [2.539, 6.052, 8.503]]}}, "run_times": ["melt and quench on the learned potential PET-MAD-S 1.6 (with VASP's single points, to correct its pressure), 6 runs (96 to 101 atoms): 7,356 to 13,930 s each on 4 vCPUs (AMD EPYC).", "r²SCAN+rVV10 relaxation in VASP, 6 runs (96 to 101 atoms): 693 to 10,953 s each on 16 vCPUs (AMD EPYC, Intel Xeon).", "r²SCAN response to a field in VASP, 4 runs (96 to 101 atoms): 2,155 to 4,112 s each on 16 vCPUs (AMD EPYC, Intel Xeon).", "r²SCAN+rVV10 force constants in VASP, 4 runs (96 to 101 atoms): 1,029 to 2,439 s each on 16 vCPUs (AMD EPYC).", "r²SCAN+rVV10 elastic constants in VASP, 6 runs (96 to 101 atoms): 1,828 to 4,863 s each on 16 vCPUs (AMD EPYC, Intel Xeon).", "HSE06 levels in VASP, 4 runs (96 to 101 atoms): 378 to 626 s each on 16 vCPUs (AMD EPYC, Intel Xeon).", "r²SCAN optical spectrum in VASP, 4 runs (96 to 101 atoms): 1,249 to 2,004 s each on 16 vCPUs (AMD EPYC, Intel Xeon).", "r²SCAN response to a field in VASP (again, by damped steps, as the Born charges had missed their sum rule) (101 atoms): 2,587 s on 16 vCPUs (Intel Xeon)."]}